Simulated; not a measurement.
{"formula": "MgSb2O2(PO4)2", "space_group": "P1", "property": "electric field gradients and quadrupole couplings", "method": {"name": "r²SCAN", "program": "dft", "known_error": "In our tests on 74 crystals, 83 quadrupole couplings of various elements lay typically 10% from the measured ones, and within 25% four times in five, though small ones can be far off."}, "notes": ["The gradients are for atoms at rest. Vzz is the tensor's principal value of largest size. A coupling is the size of eQVzz/h, for the isotope's tabulated quadrupole moment Q (Stone, IAEA, INDC(NDS)-0833, 2021). A site's number counts its element's sites in the structure's order.", "Spin–orbit coupling is left out, which can move the gradients at and beside Sb. In our tests it moved some heavy elements' by next to nothing, and Bi's in Bi₂Se₃ by over half.", "The remaining notes are on the crystal's structure and ground state.", "The gap in r²SCAN is typically 20 to 30% too narrow, by our tests."], "caution": "Some of these results are doubtful; see the notes after them.", "structure": {"cell": {"a": 5.412, "b": 5.403, "c": 7.944, "alpha": 105.78, "beta": 108.21, "gamma": 93.18}, "sites": [["Mg", "1a", 0, 0, 0], ["Sb", "1a", 0.2627, 0.5949, 0.7933], ["Sb", "1a", 0.2805, 0.6499, 0.3492], ["P", "1a", 0.5624, 0.2006, 0.0175], ["P", "1a", 0.9112, 1.0099, 0.5657], ["O", "1a", 0.017, 0.8879, 0.7267], ["O", "1a", 0.0559, 0.9284, 0.4254], ["O", "1a", 0.1518, 0.6816, -0.0003], ["O", "1a", 0.342, 0.5389, 0.5716], ["O", "1a", 0.3587, 0.2132, 0.1107], ["O", "1a", 0.5015, 0.3497, 0.87], ["O", "1a", 0.5719, 0.9079, 0.9093], ["O", "1a", 0.6156, 0.9263, 0.4713], ["O", "1a", 0.8485, 0.2858, 0.1429], ["O", "1a", 0.9533, 0.3065, 0.6511]], "relaxed_in": "r²SCAN", "starting_structure": "a calculated one from the Materials Project"}, "values": {"sites": {"Mg": {"Vzz_1e21_V_per_m2": 2.87, "asymmetry": 0.96, "isotope": "25Mg", "quadrupole_coupling_size_MHz": 13.8, "highest_NQR_line_MHz": 3.68}, "Sb1": {"Vzz_1e21_V_per_m2": -32.3, "asymmetry": 0.24, "Vzz_axis": "towards a neighbouring O", "isotope": "121Sb", "quadrupole_coupling_size_MHz": 424, "highest_NQR_line_MHz": 126}, "Sb2": {"Vzz_1e21_V_per_m2": -30.8, "asymmetry": 0.03, "Vzz_axis": "at 34° to its shortest bond (to O)", "isotope": "121Sb", "quadrupole_coupling_size_MHz": 404, "highest_NQR_line_MHz": 121}, "P1": {"Vzz_1e21_V_per_m2": -4.41, "asymmetry": 0.51}, "P2": {"Vzz_1e21_V_per_m2": 1.33, "asymmetry": 0.64}, "O1": {"Vzz_1e21_V_per_m2": 10.5, "asymmetry": 0.58, "isotope": "17O", "quadrupole_coupling_size_MHz": 6.49, "highest_NQR_line_MHz": 1.84}, "O2": {"Vzz_1e21_V_per_m2": 11.4, "asymmetry": 0.27, "isotope": "17O", "quadrupole_coupling_size_MHz": 7.07, "highest_NQR_line_MHz": 2.09}, "O3": {"Vzz_1e21_V_per_m2": 14.5, "asymmetry": 0.17, "isotope": "17O", "quadrupole_coupling_size_MHz": 8.96, "highest_NQR_line_MHz": 2.67}, "O4": {"Vzz_1e21_V_per_m2": 14.0, "asymmetry": 0.35, "isotope": "17O", "quadrupole_coupling_size_MHz": 8.68, "highest_NQR_line_MHz": 2.54}, "O5": {"Vzz_1e21_V_per_m2": 8.54, "asymmetry": 0.45, "isotope": "17O", "quadrupole_coupling_size_MHz": 5.29, "highest_NQR_line_MHz": 1.53}, "O6": {"Vzz_1e21_V_per_m2": 12.7, "asymmetry": 0.24, "isotope": "17O", "quadrupole_coupling_size_MHz": 7.87, "highest_NQR_line_MHz": 2.33}, "O7": {"Vzz_1e21_V_per_m2": 10.1, "asymmetry": 0.86, "isotope": "17O", "quadrupole_coupling_size_MHz": 6.24, "highest_NQR_line_MHz": 1.69}, "O8": {"Vzz_1e21_V_per_m2": 11.7, "asymmetry": 0.17, "isotope": "17O", "quadrupole_coupling_size_MHz": 7.26, "highest_NQR_line_MHz": 2.17}, "O9": {"Vzz_1e21_V_per_m2": 8.33, "asymmetry": 0.47, "isotope": "17O", "quadrupole_coupling_size_MHz": 5.16, "highest_NQR_line_MHz": 1.49}, "O10": {"Vzz_1e21_V_per_m2": 12.0, "asymmetry": 0.31, "isotope": "17O", "quadrupole_coupling_size_MHz": 7.41, "highest_NQR_line_MHz": 2.18}}}, "ground_state": {"method": "r²SCAN", "program": "dft", "energy_above_hull_meV_per_atom": 125, "magnetic_order": "none"}, "notes_on_the_results": {"notes": ["By Löwdin's projections, Sb1's p orbital along the axis of Vzz holds 0.57 electrons, and the two across it 0.57 each on average; Sb2's p orbital along the axis of Vzz holds 0.65 electrons, and the two across it 0.46 each on average. These counts move charge from anions to cations, so they compare only between sites with like neighbours, and to about 0.03 electron. In our tests an imbalance of under 0.2 electron followed the gradient poorly.", "Where the asymmetry is near 1, Vzz's sign and axis say little.", "The remaining notes are on the crystal's structure and ground state.", "Learned potentials relaxed some other structures of this formula and put them higher, and DFT didn't calculate them, so one may still be lower."]}, "run_times": {"this_property": ["r²SCAN single point with electric field gradients (15 atoms, 245 k-points): 15 s on 16 vCPUs (AMD EPYC).", "r²SCAN single point (15 atoms, 245 k-points): 30 s on 16 vCPUs (AMD EPYC).", "Together these used 12 vCPU-minutes."]}}